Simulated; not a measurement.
{"formula": "In3PO4", "space_group": "P6_3", "property": "electric field gradients and quadrupole couplings", "method": {"name": "r²SCAN", "program": "dft", "known_error": "In our tests on 74 crystals, 83 quadrupole couplings of various elements lay typically 10% from the measured ones, and within 25% four times in five, though small ones can be far off."}, "notes": ["The gradients are for atoms at rest. Vzz is the tensor's principal value of largest size. A coupling is the size of eQVzz/h, for the isotope's tabulated quadrupole moment Q (Stone, IAEA, INDC(NDS)-0833, 2021). A site's number counts its element's sites in the structure's order.", "Spin–orbit coupling is left out, which can move the gradients at and beside In. In our tests it moved some heavy elements' by next to nothing, and Bi's in Bi₂Se₃ by over half.", "The remaining notes are on the crystal's structure and ground state.", "The gap of an oxide of Zn, Cd, In or tetravalent Sn in r²SCAN is often half the real one."], "structure": {"cell": {"a": 8.324, "c": 4.835}, "sites": [["In", "6c", 0.0871, 0.351, 0], ["P", "2b", "1/3", "2/3", 0.5107], ["O", "2b", "1/3", "2/3", 0.1896], ["O", "6c", 0.1319, 0.5513, 0.6177]], "relaxed_in": "r²SCAN", "starting_structure": "a calculated one, made by putting other elements into a structure from the Materials Project or the Crystallography Open Database and relaxing it with the learned potential PET-OMat"}, "values": {"sites": {"In": {"Vzz_1e21_V_per_m2": -10.1, "asymmetry": 0.22, "Vzz_axis": "at 36° to its shortest bond (to O)", "isotope": "115In", "quadrupole_coupling_size_MHz": 189, "highest_NQR_line_MHz": 31.3}, "P": {"Vzz_1e21_V_per_m2": -0.048, "asymmetry": 0.0}, "O1": {"Vzz_1e21_V_per_m2": 7.19, "asymmetry": 0.0, "isotope": "17O", "quadrupole_coupling_size_MHz": 4.45, "highest_NQR_line_MHz": 1.34}, "O2": {"Vzz_1e21_V_per_m2": 7.74, "asymmetry": 0.61, "isotope": "17O", "quadrupole_coupling_size_MHz": 4.79, "highest_NQR_line_MHz": 1.35}}}, "ground_state": {"method": "r²SCAN", "program": "dft", "energy_above_hull_meV_per_atom": 51, "magnetic_order": "none"}, "notes_on_the_results": {"notes": ["By Löwdin's projections, In's p orbital along the axis of Vzz holds 0.40 electrons, and the two across it 0.30 each on average. These counts move charge from anions to cations, so they compare only between sites with like neighbours, and to about 0.03 electron. In our tests an imbalance of under 0.2 electron followed the gradient poorly."]}, "run_times": {"this_property": ["r²SCAN single point with electric field gradients (16 atoms, 200 k-points): 18 s on 4 vCPUs (AMD EPYC).", "r²SCAN single point (16 atoms, 200 k-points): 30 s on 4 vCPUs (AMD EPYC).", "Together these used 3.2 vCPU-minutes."]}}